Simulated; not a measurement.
{"series": "A molecule breaks one of a surface atom's bonds (the etchant: HF; the proton's relay: none; the surface: β-Si₃N₄(0001) with 6.0 OH and 6.0 NH per nm²; the site: 1; the atom's end groups at first: F; the kind of bond: one to the solid; the earlier steps' gas: HF)", "what_changes": "the number of earlier steps on that atom, and where an atom has unlike bonds the one that breaks", "about": "These values are gathered from the members' own records, and the series may have further members that aren't given here. A pair of members is compared in the methods that have both. The methods disagree on it if two put it in opposite orders, each by more than any stated margin, and it's otherwise too close to tell if one is within that margin. Signs are counted likewise. A percentage is null where the mean size is within the margin. Agreement between methods doesn't show that they're right.", "quantities": [{"quantity": "the barrier from the lowest earlier minimum on the surface to the saddle, in eV", "methods_and_checks": [{"for": ["0, (*N)₂(*NH)SiF, bond to *N (a back bond)", "0, (*N)₂(*NH)SiF, bond to *NH (a back bond)", "2, (*N)SiF₃, bond to *N (a back bond)"], "about": "Plane-wave PAW DFT on slabs in VASP 6.6.1, with no zero-point terms. A learned potential proposed the structures, r²SCAN+rVV10 converged them, and any other method is a single point on those. Where 17 saddles from the same search were set against experiments, mostly for small molecules on silicon and metals, r²SCAN+rVV10's energy from the gas was off by 0.38 eV on average (70% of their mean size), and too low in 16. Against seven measured activation energies of eliminations from silanes, halodisilanes and germanes in the gas, r²SCAN+rVV10 with zero-point terms was off by 0.18 eV on average (8%), and missed our mark on the changes between like reactions (0.28 eV off, or about 100% of their mean size). On those molecules ωB97M-V (7%) and CCSD(T) (5%) met our marks. The highest step of one atom's removal didn't predict the measured activation energies of eight whole etches of Si and SiO₂, and missed our mark. Three of those, all by halogens or their atoms, had a stage for which no path to a stable product was found, and the other five were off by 0.8 eV on average (about 80%). These checks, and any counts of repeated searches, are from calculations in our DFT code, another code. The quickest 26 of 28 steps that were searched afresh in both codes had the same sort of outcome, though in one a search found only a part of the path. Their r²SCAN+rVV10 barriers and other energies differed by a mean 0.018 eV (under 2%), and by at most 0.05 eV but for two reaction energies (0.13 and 0.28 eV), whose searches probably found different products. The other 2 weren't compared. RPBE has no dispersion term, so can put a state that dispersion binds, as it does a large adsorbed molecule, far too high. The methods' agreement is therefore also counted without it. A value “on a cluster” is a hybrid's on the slab, corrected to the named method on a cluster that is cut from it, and so isn't independent of that hybrid's."}, {"for": ["1, (*N)₂SiF₂, bond to *N (a back bond)"], "about": "Plane-wave PAW DFT on slabs in VASP 6.6.1, with no zero-point terms. A learned potential proposed the structures, r²SCAN+rVV10 converged them, and any other method is a single point on those. Where 17 saddles from the same search were set against experiments, mostly for small molecules on silicon and metals, r²SCAN+rVV10's energy from the gas was off by 0.38 eV on average (70% of their mean size), and too low in 16. Against seven measured activation energies of eliminations from silanes, halodisilanes and germanes in the gas, r²SCAN+rVV10 with zero-point terms was off by 0.18 eV on average (8%), and missed our mark on the changes between like reactions (0.28 eV off, or about 100% of their mean size). On those molecules ωB97M-V (7%) and CCSD(T) (5%) met our marks. The highest step of one atom's removal didn't predict the measured activation energies of eight whole etches of Si and SiO₂, and missed our mark. Three of those, all by halogens or their atoms, had a stage for which no path to a stable product was found, and the other five were off by 0.8 eV on average (about 80%). These checks, and any counts of repeated searches, are from calculations in our DFT code, another code. The quickest 26 of 28 steps that were searched afresh in both codes had the same sort of outcome, though in one a search found only a part of the path. Their r²SCAN+rVV10 barriers and other energies differed by a mean 0.018 eV (under 2%), and by at most 0.05 eV but for two reaction energies (0.13 and 0.28 eV), whose searches probably found different products. The other 2 weren't compared. RPBE has no dispersion term, so can put a state that dispersion binds, as it does a large adsorbed molecule, far too high. The methods' agreement is therefore also counted without it."}], "members": [{"member": "0, (*N)₂(*NH)SiF, bond to *N (a back bond)", "note": "Its own record lists a doubt. Its saddle is very loose, or another motion's.", "r²SCAN+rVV10": 1.27, "CCSD(T) on a cluster": 1.42, "HSE06-D3(BJ)": 1.41, "rev-vdW-DF2": 1.28, "RPBE": 1.45, "ωB97M-V on a cluster": 1.34}, {"member": "0, (*N)₂(*NH)SiF, bond to *NH (a back bond)", "note": "Its own record lists a doubt. The bond may stay as a dative one, so this is an addition across it.", "r²SCAN+rVV10": 1.27, "CCSD(T) on a cluster": 1.51, "HSE06-D3(BJ)": 1.41, "rev-vdW-DF2": 1.27, "RPBE": 1.57, "ωB97M-V on a cluster": 1.38}, {"member": "1, (*N)₂SiF₂, bond to *N (a back bond)", "note": "Only a part of the step has a saddle."}, {"member": "2, (*N)SiF₃, bond to *N (a back bond)", "note": "Its own record lists a doubt. It counts from a form of the surface 0.10 eV below the prepared one.", "r²SCAN+rVV10": 0.93, "CCSD(T) on a cluster": 1.18, "HSE06-D3(BJ)": 1.07, "rev-vdW-DF2": 0.92, "RPBE": 1.18, "ωB97M-V on a cluster": 1.07}], "agreement": {"margin": 0.03, "all methods but CCSD(T) on a cluster and RPBE and ωB97M-V on a cluster": {"on_each_member's_sign": {"agree": 3, "disagree": 0}, "on_each_pair's_order": {"agree": 2, "disagree": 0, "too_close_to_tell": 1}}, "all methods": {"on_each_member's_sign": {"agree": 3, "disagree": 0}, "on_each_pair's_order": {"agree": 2, "disagree": 0, "too_close_to_tell": 1}}, "HSE06-D3(BJ) against r²SCAN+rVV10": {"on_each_member's_sign": {"agree": 3, "disagree": 0}, "on_each_pair's_order": {"agree": 2, "disagree": 0, "too_close_to_tell": 1}, "mean_difference": 0.14, "mean_absolute_difference_as_percent_of_the_mean_size": 12.1, "mean_absolute_difference_in_changes_between_members_as_percent_of_their_mean_size": 0.0}, "rev-vdW-DF2 against r²SCAN+rVV10": {"on_each_member's_sign": {"agree": 3, "disagree": 0}, "on_each_pair's_order": {"agree": 2, "disagree": 0, "too_close_to_tell": 1}, "mean_difference": 0.0, "mean_absolute_difference_as_percent_of_the_mean_size": 0.6, "mean_absolute_difference_in_changes_between_members_as_percent_of_their_mean_size": 5.9}, "CCSD(T) on a cluster against r²SCAN+rVV10": {"on_each_member's_sign": {"agree": 3, "disagree": 0}, "on_each_pair's_order": {"agree": 2, "disagree": 0, "too_close_to_tell": 1}, "mean_difference": 0.213, "mean_absolute_difference_as_percent_of_the_mean_size": 18.4, "mean_absolute_difference_in_changes_between_members_as_percent_of_their_mean_size": 29.4}, "RPBE against r²SCAN+rVV10": {"on_each_member's_sign": {"agree": 3, "disagree": 0}, "on_each_pair's_order": {"agree": 2, "disagree": 0, "too_close_to_tell": 1}, "mean_difference": 0.243, "mean_absolute_difference_as_percent_of_the_mean_size": 21.0, "mean_absolute_difference_in_changes_between_members_as_percent_of_their_mean_size": 35.3}, "ωB97M-V on a cluster against r²SCAN+rVV10": {"on_each_member's_sign": {"agree": 3, "disagree": 0}, "on_each_pair's_order": {"agree": 2, "disagree": 0, "too_close_to_tell": 1}, "mean_difference": 0.107, "mean_absolute_difference_as_percent_of_the_mean_size": 9.2, "mean_absolute_difference_in_changes_between_members_as_percent_of_their_mean_size": 20.6}}}, {"quantity": "the largest rise on the whole way from the reactants to the products, any desorption included, in eV", "methods_and_checks": [{"for": ["0, (*N)₂(*NH)SiF, bond to *N (a back bond)", "0, (*N)₂(*NH)SiF, bond to *NH (a back bond)", "2, (*N)SiF₃, bond to *N (a back bond)"], "about": "Plane-wave PAW DFT on slabs in VASP 6.6.1, with no zero-point terms. A learned potential proposed the structures, r²SCAN+rVV10 converged them, and any other method is a single point on those. Where 17 saddles from the same search were set against experiments, mostly for small molecules on silicon and metals, r²SCAN+rVV10's energy from the gas was off by 0.38 eV on average (70% of their mean size), and too low in 16. Against seven measured activation energies of eliminations from silanes, halodisilanes and germanes in the gas, r²SCAN+rVV10 with zero-point terms was off by 0.18 eV on average (8%), and missed our mark on the changes between like reactions (0.28 eV off, or about 100% of their mean size). On those molecules ωB97M-V (7%) and CCSD(T) (5%) met our marks. The highest step of one atom's removal didn't predict the measured activation energies of eight whole etches of Si and SiO₂, and missed our mark. Three of those, all by halogens or their atoms, had a stage for which no path to a stable product was found, and the other five were off by 0.8 eV on average (about 80%). These checks, and any counts of repeated searches, are from calculations in our DFT code, another code. The quickest 26 of 28 steps that were searched afresh in both codes had the same sort of outcome, though in one a search found only a part of the path. Their r²SCAN+rVV10 barriers and other energies differed by a mean 0.018 eV (under 2%), and by at most 0.05 eV but for two reaction energies (0.13 and 0.28 eV), whose searches probably found different products. The other 2 weren't compared. RPBE has no dispersion term, so can put a state that dispersion binds, as it does a large adsorbed molecule, far too high. The methods' agreement is therefore also counted without it. A value “on a cluster” is a hybrid's on the slab, corrected to the named method on a cluster that is cut from it, and so isn't independent of that hybrid's."}, {"for": ["1, (*N)₂SiF₂, bond to *N (a back bond)"], "about": "Plane-wave PAW DFT on slabs in VASP 6.6.1, with no zero-point terms. A learned potential proposed the structures, r²SCAN+rVV10 converged them, and any other method is a single point on those. Where 17 saddles from the same search were set against experiments, mostly for small molecules on silicon and metals, r²SCAN+rVV10's energy from the gas was off by 0.38 eV on average (70% of their mean size), and too low in 16. Against seven measured activation energies of eliminations from silanes, halodisilanes and germanes in the gas, r²SCAN+rVV10 with zero-point terms was off by 0.18 eV on average (8%), and missed our mark on the changes between like reactions (0.28 eV off, or about 100% of their mean size). On those molecules ωB97M-V (7%) and CCSD(T) (5%) met our marks. The highest step of one atom's removal didn't predict the measured activation energies of eight whole etches of Si and SiO₂, and missed our mark. Three of those, all by halogens or their atoms, had a stage for which no path to a stable product was found, and the other five were off by 0.8 eV on average (about 80%). These checks, and any counts of repeated searches, are from calculations in our DFT code, another code. The quickest 26 of 28 steps that were searched afresh in both codes had the same sort of outcome, though in one a search found only a part of the path. Their r²SCAN+rVV10 barriers and other energies differed by a mean 0.018 eV (under 2%), and by at most 0.05 eV but for two reaction energies (0.13 and 0.28 eV), whose searches probably found different products. The other 2 weren't compared. RPBE has no dispersion term, so can put a state that dispersion binds, as it does a large adsorbed molecule, far too high. The methods' agreement is therefore also counted without it."}], "members": [{"member": "0, (*N)₂(*NH)SiF, bond to *N (a back bond)", "note": "Its own record lists a doubt. Its saddle is very loose, or another motion's.", "r²SCAN+rVV10": 1.27, "CCSD(T) on a cluster": 1.42, "HSE06-D3(BJ)": 1.41, "rev-vdW-DF2": 1.28, "RPBE": 1.45, "ωB97M-V on a cluster": 1.34}, {"member": "0, (*N)₂(*NH)SiF, bond to *NH (a back bond)", "note": "Its own record lists a doubt. The bond may stay as a dative one, so this is an addition across it.", "r²SCAN+rVV10": 1.27, "CCSD(T) on a cluster": 1.51, "HSE06-D3(BJ)": 1.41, "rev-vdW-DF2": 1.27, "RPBE": 1.57, "ωB97M-V on a cluster": 1.38}, {"member": "1, (*N)₂SiF₂, bond to *N (a back bond)", "note": "Only a part of the step has a saddle."}, {"member": "2, (*N)SiF₃, bond to *N (a back bond)", "note": "Its own record lists a doubt. It counts from a form of the surface 0.10 eV below the prepared one.", "r²SCAN+rVV10": 0.93, "CCSD(T) on a cluster": 1.18, "HSE06-D3(BJ)": 1.07, "rev-vdW-DF2": 0.92, "RPBE": 1.18, "ωB97M-V on a cluster": 1.07}], "agreement": {"margin": 0.03, "all methods but CCSD(T) on a cluster and RPBE and ωB97M-V on a cluster": {"on_each_member's_sign": {"agree": 3, "disagree": 0}, "on_each_pair's_order": {"agree": 2, "disagree": 0, "too_close_to_tell": 1}}, "all methods": {"on_each_member's_sign": {"agree": 3, "disagree": 0}, "on_each_pair's_order": {"agree": 2, "disagree": 0, "too_close_to_tell": 1}}, "HSE06-D3(BJ) against r²SCAN+rVV10": {"on_each_member's_sign": {"agree": 3, "disagree": 0}, "on_each_pair's_order": {"agree": 2, "disagree": 0, "too_close_to_tell": 1}, "mean_difference": 0.14, "mean_absolute_difference_as_percent_of_the_mean_size": 12.1, "mean_absolute_difference_in_changes_between_members_as_percent_of_their_mean_size": 0.0}, "rev-vdW-DF2 against r²SCAN+rVV10": {"on_each_member's_sign": {"agree": 3, "disagree": 0}, "on_each_pair's_order": {"agree": 2, "disagree": 0, "too_close_to_tell": 1}, "mean_difference": 0.0, "mean_absolute_difference_as_percent_of_the_mean_size": 0.6, "mean_absolute_difference_in_changes_between_members_as_percent_of_their_mean_size": 5.9}, "CCSD(T) on a cluster against r²SCAN+rVV10": {"on_each_member's_sign": {"agree": 3, "disagree": 0}, "on_each_pair's_order": {"agree": 2, "disagree": 0, "too_close_to_tell": 1}, "mean_difference": 0.213, "mean_absolute_difference_as_percent_of_the_mean_size": 18.4, "mean_absolute_difference_in_changes_between_members_as_percent_of_their_mean_size": 29.4}, "RPBE against r²SCAN+rVV10": {"on_each_member's_sign": {"agree": 3, "disagree": 0}, "on_each_pair's_order": {"agree": 2, "disagree": 0, "too_close_to_tell": 1}, "mean_difference": 0.243, "mean_absolute_difference_as_percent_of_the_mean_size": 21.0, "mean_absolute_difference_in_changes_between_members_as_percent_of_their_mean_size": 35.3}, "ωB97M-V on a cluster against r²SCAN+rVV10": {"on_each_member's_sign": {"agree": 3, "disagree": 0}, "on_each_pair's_order": {"agree": 2, "disagree": 0, "too_close_to_tell": 1}, "mean_difference": 0.107, "mean_absolute_difference_as_percent_of_the_mean_size": 9.2, "mean_absolute_difference_in_changes_between_members_as_percent_of_their_mean_size": 20.6}}}, {"quantity": "the saddle's energy from the gas, in eV", "methods_and_checks": [{"for": ["0, (*N)₂(*NH)SiF, bond to *N (a back bond)", "0, (*N)₂(*NH)SiF, bond to *NH (a back bond)", "2, (*N)SiF₃, bond to *N (a back bond)"], "about": "Plane-wave PAW DFT on slabs in VASP 6.6.1, with no zero-point terms. A learned potential proposed the structures, r²SCAN+rVV10 converged them, and any other method is a single point on those. Where 17 saddles from the same search were set against experiments, mostly for small molecules on silicon and metals, r²SCAN+rVV10's energy from the gas was off by 0.38 eV on average (70% of their mean size), and too low in 16. Against seven measured activation energies of eliminations from silanes, halodisilanes and germanes in the gas, r²SCAN+rVV10 with zero-point terms was off by 0.18 eV on average (8%), and missed our mark on the changes between like reactions (0.28 eV off, or about 100% of their mean size). On those molecules ωB97M-V (7%) and CCSD(T) (5%) met our marks. The highest step of one atom's removal didn't predict the measured activation energies of eight whole etches of Si and SiO₂, and missed our mark. Three of those, all by halogens or their atoms, had a stage for which no path to a stable product was found, and the other five were off by 0.8 eV on average (about 80%). These checks, and any counts of repeated searches, are from calculations in our DFT code, another code. The quickest 26 of 28 steps that were searched afresh in both codes had the same sort of outcome, though in one a search found only a part of the path. Their r²SCAN+rVV10 barriers and other energies differed by a mean 0.018 eV (under 2%), and by at most 0.05 eV but for two reaction energies (0.13 and 0.28 eV), whose searches probably found different products. The other 2 weren't compared. RPBE has no dispersion term, so can put a state that dispersion binds, as it does a large adsorbed molecule, far too high. The methods' agreement is therefore also counted without it. A value “on a cluster” is a hybrid's on the slab, corrected to the named method on a cluster that is cut from it, and so isn't independent of that hybrid's."}, {"for": ["1, (*N)₂SiF₂, bond to *N (a back bond)"], "about": "Plane-wave PAW DFT on slabs in VASP 6.6.1, with no zero-point terms. A learned potential proposed the structures, r²SCAN+rVV10 converged them, and any other method is a single point on those. Where 17 saddles from the same search were set against experiments, mostly for small molecules on silicon and metals, r²SCAN+rVV10's energy from the gas was off by 0.38 eV on average (70% of their mean size), and too low in 16. Against seven measured activation energies of eliminations from silanes, halodisilanes and germanes in the gas, r²SCAN+rVV10 with zero-point terms was off by 0.18 eV on average (8%), and missed our mark on the changes between like reactions (0.28 eV off, or about 100% of their mean size). On those molecules ωB97M-V (7%) and CCSD(T) (5%) met our marks. The highest step of one atom's removal didn't predict the measured activation energies of eight whole etches of Si and SiO₂, and missed our mark. Three of those, all by halogens or their atoms, had a stage for which no path to a stable product was found, and the other five were off by 0.8 eV on average (about 80%). These checks, and any counts of repeated searches, are from calculations in our DFT code, another code. The quickest 26 of 28 steps that were searched afresh in both codes had the same sort of outcome, though in one a search found only a part of the path. Their r²SCAN+rVV10 barriers and other energies differed by a mean 0.018 eV (under 2%), and by at most 0.05 eV but for two reaction energies (0.13 and 0.28 eV), whose searches probably found different products. The other 2 weren't compared. RPBE has no dispersion term, so can put a state that dispersion binds, as it does a large adsorbed molecule, far too high. The methods' agreement is therefore also counted without it."}], "members": [{"member": "0, (*N)₂(*NH)SiF, bond to *N (a back bond)", "note": "Its own record lists a doubt. Its saddle is very loose, or another motion's.", "r²SCAN+rVV10": 0.65, "CCSD(T) on a cluster": 0.91, "HSE06-D3(BJ)": 0.85, "rev-vdW-DF2": 0.7, "RPBE": 1.15, "ωB97M-V on a cluster": 0.8}, {"member": "0, (*N)₂(*NH)SiF, bond to *NH (a back bond)", "note": "Its own record lists a doubt. The bond may stay as a dative one, so this is an addition across it.", "r²SCAN+rVV10": 0.65, "CCSD(T) on a cluster": 0.96, "HSE06-D3(BJ)": 0.85, "rev-vdW-DF2": 0.69, "RPBE": 1.27, "ωB97M-V on a cluster": 0.82}, {"member": "1, (*N)₂SiF₂, bond to *N (a back bond)", "note": "Only a part of the step has a saddle."}, {"member": "2, (*N)SiF₃, bond to *N (a back bond)", "note": "Its own record lists a doubt. It counts from a form of the surface 0.10 eV below the prepared one.", "r²SCAN+rVV10": 0.25, "CCSD(T) on a cluster": 0.57, "HSE06-D3(BJ)": 0.46, "rev-vdW-DF2": 0.3, "RPBE": 0.82, "ωB97M-V on a cluster": 0.46}], "agreement": {"margin": 0.03, "all methods but CCSD(T) on a cluster and RPBE and ωB97M-V on a cluster": {"on_each_member's_sign": {"agree": 3, "disagree": 0}, "on_each_pair's_order": {"agree": 2, "disagree": 0, "too_close_to_tell": 1}}, "all methods": {"on_each_member's_sign": {"agree": 3, "disagree": 0}, "on_each_pair's_order": {"agree": 2, "disagree": 0, "too_close_to_tell": 1}}, "HSE06-D3(BJ) against r²SCAN+rVV10": {"on_each_member's_sign": {"agree": 3, "disagree": 0}, "on_each_pair's_order": {"agree": 2, "disagree": 0, "too_close_to_tell": 1}, "mean_difference": 0.203, "mean_absolute_difference_as_percent_of_the_mean_size": 39.4, "mean_absolute_difference_in_changes_between_members_as_percent_of_their_mean_size": 2.5}, "rev-vdW-DF2 against r²SCAN+rVV10": {"on_each_member's_sign": {"agree": 3, "disagree": 0}, "on_each_pair's_order": {"agree": 2, "disagree": 0, "too_close_to_tell": 1}, "mean_difference": 0.0467, "mean_absolute_difference_as_percent_of_the_mean_size": 9.0, "mean_absolute_difference_in_changes_between_members_as_percent_of_their_mean_size": 2.5}, "CCSD(T) on a cluster against r²SCAN+rVV10": {"on_each_member's_sign": {"agree": 3, "disagree": 0}, "on_each_pair's_order": {"agree": 2, "disagree": 0, "too_close_to_tell": 1}, "mean_difference": 0.297, "mean_absolute_difference_as_percent_of_the_mean_size": 57.4, "mean_absolute_difference_in_changes_between_members_as_percent_of_their_mean_size": 15.0}, "RPBE against r²SCAN+rVV10": {"on_each_member's_sign": {"agree": 3, "disagree": 0}, "on_each_pair's_order": {"agree": 2, "disagree": 0, "too_close_to_tell": 1}, "mean_difference": 0.563, "mean_absolute_difference_as_percent_of_the_mean_size": 109.0, "mean_absolute_difference_in_changes_between_members_as_percent_of_their_mean_size": 30.0}, "ωB97M-V on a cluster against r²SCAN+rVV10": {"on_each_member's_sign": {"agree": 3, "disagree": 0}, "on_each_pair's_order": {"agree": 2, "disagree": 0, "too_close_to_tell": 1}, "mean_difference": 0.177, "mean_absolute_difference_as_percent_of_the_mean_size": 34.2, "mean_absolute_difference_in_changes_between_members_as_percent_of_their_mean_size": 15.0}}}, {"quantity": "the adsorption energy, in eV", "methods_and_checks": [{"for": ["0, (*N)₂(*NH)SiF, bond to *N (a back bond)", "0, (*N)₂(*NH)SiF, bond to *NH (a back bond)", "2, (*N)SiF₃, bond to *N (a back bond)"], "about": "Plane-wave PAW DFT on slabs in VASP 6.6.1, with no zero-point terms. A learned potential proposed the structures, r²SCAN+rVV10 converged them, and any other method is a single point on those. Where 17 saddles from the same search were set against experiments, mostly for small molecules on silicon and metals, r²SCAN+rVV10's energy from the gas was off by 0.38 eV on average (70% of their mean size), and too low in 16. Against seven measured activation energies of eliminations from silanes, halodisilanes and germanes in the gas, r²SCAN+rVV10 with zero-point terms was off by 0.18 eV on average (8%), and missed our mark on the changes between like reactions (0.28 eV off, or about 100% of their mean size). On those molecules ωB97M-V (7%) and CCSD(T) (5%) met our marks. The highest step of one atom's removal didn't predict the measured activation energies of eight whole etches of Si and SiO₂, and missed our mark. Three of those, all by halogens or their atoms, had a stage for which no path to a stable product was found, and the other five were off by 0.8 eV on average (about 80%). These checks, and any counts of repeated searches, are from calculations in our DFT code, another code. The quickest 26 of 28 steps that were searched afresh in both codes had the same sort of outcome, though in one a search found only a part of the path. Their r²SCAN+rVV10 barriers and other energies differed by a mean 0.018 eV (under 2%), and by at most 0.05 eV but for two reaction energies (0.13 and 0.28 eV), whose searches probably found different products. The other 2 weren't compared. RPBE has no dispersion term, so can put a state that dispersion binds, as it does a large adsorbed molecule, far too high. The methods' agreement is therefore also counted without it. A value “on a cluster” is a hybrid's on the slab, corrected to the named method on a cluster that is cut from it, and so isn't independent of that hybrid's."}, {"for": ["1, (*N)₂SiF₂, bond to *N (a back bond)"], "about": "Plane-wave PAW DFT on slabs in VASP 6.6.1, with no zero-point terms. A learned potential proposed the structures, r²SCAN+rVV10 converged them, and any other method is a single point on those. Where 17 saddles from the same search were set against experiments, mostly for small molecules on silicon and metals, r²SCAN+rVV10's energy from the gas was off by 0.38 eV on average (70% of their mean size), and too low in 16. Against seven measured activation energies of eliminations from silanes, halodisilanes and germanes in the gas, r²SCAN+rVV10 with zero-point terms was off by 0.18 eV on average (8%), and missed our mark on the changes between like reactions (0.28 eV off, or about 100% of their mean size). On those molecules ωB97M-V (7%) and CCSD(T) (5%) met our marks. The highest step of one atom's removal didn't predict the measured activation energies of eight whole etches of Si and SiO₂, and missed our mark. Three of those, all by halogens or their atoms, had a stage for which no path to a stable product was found, and the other five were off by 0.8 eV on average (about 80%). These checks, and any counts of repeated searches, are from calculations in our DFT code, another code. The quickest 26 of 28 steps that were searched afresh in both codes had the same sort of outcome, though in one a search found only a part of the path. Their r²SCAN+rVV10 barriers and other energies differed by a mean 0.018 eV (under 2%), and by at most 0.05 eV but for two reaction energies (0.13 and 0.28 eV), whose searches probably found different products. The other 2 weren't compared. RPBE has no dispersion term, so can put a state that dispersion binds, as it does a large adsorbed molecule, far too high. The methods' agreement is therefore also counted without it."}], "members": [{"member": "0, (*N)₂(*NH)SiF, bond to *N (a back bond)", "note": "Its own record lists a doubt.", "r²SCAN+rVV10": -0.63, "CCSD(T) on a cluster": -0.51, "HSE06-D3(BJ)": -0.56, "rev-vdW-DF2": -0.58, "RPBE": -0.3, "ωB97M-V on a cluster": -0.54}, {"member": "0, (*N)₂(*NH)SiF, bond to *NH (a back bond)", "note": "Its own record lists a doubt. The bond may stay as a dative one, so this is an addition across it.", "r²SCAN+rVV10": -0.63, "CCSD(T) on a cluster": -0.55, "HSE06-D3(BJ)": -0.56, "rev-vdW-DF2": -0.58, "RPBE": -0.3, "ωB97M-V on a cluster": -0.56}, {"member": "1, (*N)₂SiF₂, bond to *N (a back bond)", "note": "Its own record lists a doubt.", "r²SCAN+rVV10": -0.75, "HSE06-D3(BJ)": -0.65, "rev-vdW-DF2": -0.68, "RPBE": -0.38}, {"member": "2, (*N)SiF₃, bond to *N (a back bond)", "note": "Its own record lists a doubt. It counts from a form of the surface 0.10 eV below the prepared one.", "r²SCAN+rVV10": -0.68, "CCSD(T) on a cluster": -0.6, "HSE06-D3(BJ)": -0.61, "rev-vdW-DF2": -0.63, "RPBE": -0.36, "ωB97M-V on a cluster": -0.61}], "agreement": {"margin": 0.03, "all methods but CCSD(T) on a cluster and RPBE and ωB97M-V on a cluster": {"on_each_member's_sign": {"agree": 4, "disagree": 0}, "on_each_pair's_order": {"agree": 5, "disagree": 0, "too_close_to_tell": 1}}, "all methods": {"on_each_member's_sign": {"agree": 4, "disagree": 0}, "on_each_pair's_order": {"agree": 4, "disagree": 0, "too_close_to_tell": 2}}, "HSE06-D3(BJ) against r²SCAN+rVV10": {"on_each_member's_sign": {"agree": 4, "disagree": 0}, "on_each_pair's_order": {"agree": 5, "disagree": 0, "too_close_to_tell": 1}, "mean_difference": 0.0775, "mean_absolute_difference_as_percent_of_the_mean_size": 11.5, "mean_absolute_difference_in_changes_between_members_as_percent_of_their_mean_size": 22.0}, "rev-vdW-DF2 against r²SCAN+rVV10": {"on_each_member's_sign": {"agree": 4, "disagree": 0}, "on_each_pair's_order": {"agree": 5, "disagree": 0, "too_close_to_tell": 1}, "mean_difference": 0.055, "mean_absolute_difference_as_percent_of_the_mean_size": 8.2, "mean_absolute_difference_in_changes_between_members_as_percent_of_their_mean_size": 14.6}, "RPBE against r²SCAN+rVV10": {"on_each_member's_sign": {"agree": 4, "disagree": 0}, "on_each_pair's_order": {"agree": 4, "disagree": 0, "too_close_to_tell": 2}, "mean_difference": 0.338, "mean_absolute_difference_as_percent_of_the_mean_size": 50.2, "mean_absolute_difference_in_changes_between_members_as_percent_of_their_mean_size": 36.6}, "CCSD(T) on a cluster against r²SCAN+rVV10": {"on_each_member's_sign": {"agree": 3, "disagree": 0}, "on_each_pair's_order": {"agree": 2, "disagree": 0, "too_close_to_tell": 1}, "mean_difference": 0.0933, "mean_absolute_difference_as_percent_of_the_mean_size": 14.4, "mean_absolute_difference_in_changes_between_members_as_percent_of_their_mean_size": 80.0}, "ωB97M-V on a cluster against r²SCAN+rVV10": {"on_each_member's_sign": {"agree": 3, "disagree": 0}, "on_each_pair's_order": {"agree": 2, "disagree": 0, "too_close_to_tell": 1}, "mean_difference": 0.0767, "mean_absolute_difference_as_percent_of_the_mean_size": 11.9, "mean_absolute_difference_in_changes_between_members_as_percent_of_their_mean_size": 40.0}}}, {"quantity": "the reaction energy, in eV", "methods_and_checks": [{"for": ["0, (*N)₂(*NH)SiF, bond to *N (a back bond)", "0, (*N)₂(*NH)SiF, bond to *NH (a back bond)", "2, (*N)SiF₃, bond to *N (a back bond)"], "about": "Plane-wave PAW DFT on slabs in VASP 6.6.1, with no zero-point terms. A learned potential proposed the structures, r²SCAN+rVV10 converged them, and any other method is a single point on those. Where 17 saddles from the same search were set against experiments, mostly for small molecules on silicon and metals, r²SCAN+rVV10's energy from the gas was off by 0.38 eV on average (70% of their mean size), and too low in 16. Against seven measured activation energies of eliminations from silanes, halodisilanes and germanes in the gas, r²SCAN+rVV10 with zero-point terms was off by 0.18 eV on average (8%), and missed our mark on the changes between like reactions (0.28 eV off, or about 100% of their mean size). On those molecules ωB97M-V (7%) and CCSD(T) (5%) met our marks. The highest step of one atom's removal didn't predict the measured activation energies of eight whole etches of Si and SiO₂, and missed our mark. Three of those, all by halogens or their atoms, had a stage for which no path to a stable product was found, and the other five were off by 0.8 eV on average (about 80%). These checks, and any counts of repeated searches, are from calculations in our DFT code, another code. The quickest 26 of 28 steps that were searched afresh in both codes had the same sort of outcome, though in one a search found only a part of the path. Their r²SCAN+rVV10 barriers and other energies differed by a mean 0.018 eV (under 2%), and by at most 0.05 eV but for two reaction energies (0.13 and 0.28 eV), whose searches probably found different products. The other 2 weren't compared. RPBE has no dispersion term, so can put a state that dispersion binds, as it does a large adsorbed molecule, far too high. The methods' agreement is therefore also counted without it. A value “on a cluster” is a hybrid's on the slab, corrected to the named method on a cluster that is cut from it, and so isn't independent of that hybrid's."}, {"for": ["1, (*N)₂SiF₂, bond to *N (a back bond)"], "about": "Plane-wave PAW DFT on slabs in VASP 6.6.1, with no zero-point terms. A learned potential proposed the structures, r²SCAN+rVV10 converged them, and any other method is a single point on those. Where 17 saddles from the same search were set against experiments, mostly for small molecules on silicon and metals, r²SCAN+rVV10's energy from the gas was off by 0.38 eV on average (70% of their mean size), and too low in 16. Against seven measured activation energies of eliminations from silanes, halodisilanes and germanes in the gas, r²SCAN+rVV10 with zero-point terms was off by 0.18 eV on average (8%), and missed our mark on the changes between like reactions (0.28 eV off, or about 100% of their mean size). On those molecules ωB97M-V (7%) and CCSD(T) (5%) met our marks. The highest step of one atom's removal didn't predict the measured activation energies of eight whole etches of Si and SiO₂, and missed our mark. Three of those, all by halogens or their atoms, had a stage for which no path to a stable product was found, and the other five were off by 0.8 eV on average (about 80%). These checks, and any counts of repeated searches, are from calculations in our DFT code, another code. The quickest 26 of 28 steps that were searched afresh in both codes had the same sort of outcome, though in one a search found only a part of the path. Their r²SCAN+rVV10 barriers and other energies differed by a mean 0.018 eV (under 2%), and by at most 0.05 eV but for two reaction energies (0.13 and 0.28 eV), whose searches probably found different products. The other 2 weren't compared. RPBE has no dispersion term, so can put a state that dispersion binds, as it does a large adsorbed molecule, far too high. The methods' agreement is therefore also counted without it."}], "members": [{"member": "0, (*N)₂(*NH)SiF, bond to *N (a back bond)", "note": "Its own record lists a doubt. It's to the lowest product found, which is at another bond or site than the path. The path's own is +0.08 eV in r²SCAN+rVV10.", "r²SCAN+rVV10": -0.28, "HSE06-D3(BJ)": -0.1, "rev-vdW-DF2": -0.14, "RPBE": 0.12}, {"member": "0, (*N)₂(*NH)SiF, bond to *NH (a back bond)", "note": "Its own record lists a doubt. The bond may stay as a dative one, so this is an addition across it.", "r²SCAN+rVV10": 0.24, "CCSD(T) on a cluster": 0.45, "HSE06-D3(BJ)": 0.42, "rev-vdW-DF2": 0.31, "RPBE": 0.89, "ωB97M-V on a cluster": 0.38}, {"member": "1, (*N)₂SiF₂, bond to *N (a back bond)", "note": "Its own record lists a doubt. It's to the lowest product found, which is at another bond or site than the path. The path's own is -1.06 eV in r²SCAN+rVV10. The lowest product also has Si85–N99 parted, which its energy includes.", "r²SCAN+rVV10": -1.81, "HSE06-D3(BJ)": -1.58, "rev-vdW-DF2": -1.61, "RPBE": -1.78}, {"member": "2, (*N)SiF₃, bond to *N (a back bond)", "note": "Its own record lists a doubt. It counts from a form of the surface 0.10 eV below the prepared one.", "r²SCAN+rVV10": -0.74, "CCSD(T) on a cluster": -0.75, "HSE06-D3(BJ)": -0.67, "rev-vdW-DF2": -0.73, "RPBE": -1.2, "ωB97M-V on a cluster": -0.7}], "agreement": {"margin": 0.03, "all methods but RPBE and CCSD(T) on a cluster and ωB97M-V on a cluster": {"on_each_member's_sign": {"agree": 4, "disagree": 0}, "on_each_pair's_order": {"agree": 6, "disagree": 0}}, "all methods": {"on_each_member's_sign": {"agree": 3, "disagree": 1}, "on_each_pair's_order": {"agree": 6, "disagree": 0}}, "HSE06-D3(BJ) against r²SCAN+rVV10": {"on_each_member's_sign": {"agree": 4, "disagree": 0}, "on_each_pair's_order": {"agree": 6, "disagree": 0}, "mean_difference": 0.165, "mean_absolute_difference_as_percent_of_the_mean_size": 21.5, "mean_absolute_difference_in_changes_between_members_as_percent_of_their_mean_size": 7.3}, "rev-vdW-DF2 against r²SCAN+rVV10": {"on_each_member's_sign": {"agree": 4, "disagree": 0}, "on_each_pair's_order": {"agree": 6, "disagree": 0}, "mean_difference": 0.105, "mean_absolute_difference_as_percent_of_the_mean_size": 13.7, "mean_absolute_difference_in_changes_between_members_as_percent_of_their_mean_size": 9.7}, "RPBE against r²SCAN+rVV10": {"on_each_member's_sign": {"agree": 3, "disagree": 1}, "on_each_pair's_order": {"agree": 6, "disagree": 0}, "mean_difference": 0.155, "mean_absolute_difference_as_percent_of_the_mean_size": 50.2, "mean_absolute_difference_in_changes_between_members_as_percent_of_their_mean_size": 56.0}, "CCSD(T) on a cluster against r²SCAN+rVV10": {"on_each_member's_sign": {"agree": 2, "disagree": 0}, "on_each_pair's_order": {"agree": 1, "disagree": 0}, "mean_difference": 0.1, "mean_absolute_difference_as_percent_of_the_mean_size": 22.4, "mean_absolute_difference_in_changes_between_members_as_percent_of_their_mean_size": 22.4}, "ωB97M-V on a cluster against r²SCAN+rVV10": {"on_each_member's_sign": {"agree": 2, "disagree": 0}, "on_each_pair's_order": {"agree": 1, "disagree": 0}, "mean_difference": 0.09, "mean_absolute_difference_as_percent_of_the_mean_size": 18.4, "mean_absolute_difference_in_changes_between_members_as_percent_of_their_mean_size": 10.2}}}]}